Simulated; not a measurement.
{"formula": "TlAl(CO3)2", "space_group": "R-3", "property": "effective masses", "method": {"name": "r²SCAN without spin–orbit coupling or phonons, as the bare bands' conductivity masses, averaged over each edge's carriers at 300 K", "program": "The DFT code and BoltzTraP2 26.3.1", "known_error": "Without spin–orbit coupling, masses in compounds of Tl, Pb, Bi, Po or At can be far off, and in our tests on two lead chalcogenides were about four times the measured ones or more."}, "notes": ["A carrier's mass is the harmonic mean over directions.", "The distance to the next band is the least at one k-point, among the states within 0.1 eV of the edge.", "Spin–orbit coupling on its heavy atoms can change the masses markedly.", "Coordinates of k are in the reciprocal axes of the conventional cell.", "The remaining notes are on the crystal's structure and ground state.", "The gap in r²SCAN is typically 20 to 30% too narrow, by our tests.", "With spin–orbit coupling a gap in r²SCAN is usually too narrow, so it needn't be nearer the real one than the gap without."], "values": {"electron_mass_mₑ": 0.99, "electron_masses_by_direction_mₑ": {"in the ab plane": 0.69, "along c": 9.2}, "electron_density_of_states_mass_mₑ": 3.1, "effective_density_of_conduction_states_at_300_K_per_cm3": 1.4e+20, "conduction_bottom_at": "zone-boundary point k = (0.5, 0, 0.5)", "distance_to_the_next_conduction_band_eV": 1.36, "hole_mass_mₑ": 2.1, "hole_masses_by_direction_mₑ": {"in the ab plane": 2.1, "along c": 1.9}, "hole_density_of_states_mass_mₑ": 6.2, "effective_density_of_valence_states_at_300_K_per_cm3": 3.9e+20, "valence_top_at": "near k = (0.28, 0.19, 1)", "distance_to_the_next_valence_band_eV": 0.23}, "structure": {"cell": {"a": 4.698, "c": 19.049}, "sites": [["Tl", "3a", 0, 0, 0], ["Al", "3b", 0, 0, 0.5], ["C", "6c", 0, 0, 0.222], ["O", "18f", 0.0342, 0.4315, 0.8908]], "relaxed_in": "r²SCAN", "starting_structure": "a calculated one, made by putting other elements into a structure from the Materials Project or the Crystallography Open Database and relaxing it with the learned potential PET-OMat"}, "ground_state": {"method": "r²SCAN", "program": "dft", "energy_above_hull_meV_per_atom": 0, "magnetic_order": "none"}, "run_times": {"this_property": ["r²SCAN single point with band energies, 2 runs (10 atoms, 81 k-points): 5 s (bands at 1 k-point) and 8 s (bands at 86 k-points) on 4 vCPUs (AMD EPYC).", "r²SCAN single point with band energies, 4 runs (10 atoms, 81 k-points): from 6 s (bands at 279 k-points) to 6 s (bands at 320 k-points) on 16 vCPUs (AMD EPYC), summing to 24 s.", "BoltzTraP2, band interpolation and Boltzmann transport (10 atoms, 4 bands, 585 irreducible k-points): 10 s on 4 vCPUs (Intel Xeon).", "Together these used 7.9 vCPU-minutes."]}}